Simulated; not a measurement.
{"formula": "Ba3Cr2NpO9", "space_group": "P-3m1", "property": "relaxed structure and formation energy", "method": {"name": "r²SCAN+U (U = 1 eV on Cr)", "program": "dft", "known_error": "On oxides and halides with a U in our tests, it missed measured formation enthalpies by 0.03 eV per atom and volumes by 1% on average."}, "notes": ["A learned potential took the relaxation's first steps, and DFT finished it. No distortion of lower symmetry was looked for, except any that an order of spins or orbitals brings, so the crystal may be unstable against one.", "The values with spin–orbit coupling rest on a further run, with no atom moved and the spins started along c. All the others leave it out. With Pa to Cm we haven't tested the coupling's effect on the formation energy against measurement, and it can differ much between functionals and between programs.", "The hull is built from a list of measured and predicted phases of these elements, in the same method. Most of those were relaxed by a learned potential and then loosely by DFT, which in a few left the potential's cell as it was.", "The energies of the metals with a U, and of O₂, F₂ and Cl₂, each have a shift that is fitted to measured formation enthalpies.", "A label such as Ba1 counts that element's sites, in the structure's order.", "The formation energy is relative to bcc Ba, Cr's fitted energy, α-Np and O₂'s fitted energy.", "Our list of phases has no other structure of this formula, so none was compared.", "A partly filled 5f shell has several states in r²SCAN, and a calculation can end in one that is up to 0.1 eV per atom above the lowest, with another gap and another ranking of the magnetic orders.", "The moments on neptunium are the spins alone, without the orbital moment, which opposes the spin and is usually as large or larger. The real moments on neptunium, and their order, may be quite different, or they may vanish.", "Neptunium has no stable isotope, so this crystal is radioactive.", "Its gap is called direct or indirect in the zone of the magnetic cell, which is twice as large as the crystal's primitive cell and folds its bands. r²SCAN puts the filled 5f levels of neptunium too high and the empty ones too low, so the real gap may be much wider than r²SCAN's, as it was by 1.5 to 2 eV in our tests of three dioxides.", "With spin–orbit coupling a gap in r²SCAN+U is usually too narrow, so it needn't be nearer the real one than the gap without.", "r²SCAN+U can choose the wrong magnetic order, or give one to a crystal that really has none."], "structure": {"cell": {"a": 5.751, "c": 7.118}, "sites": [["Ba", "1a", 0, 0, 0], ["Ba", "2d", "1/3", "2/3", 0.3096], ["Cr", "2d", "1/3", "2/3", 0.8477], ["Np", "1b", 0, 0, 0.5], ["O", "3e", 0.5, 0, 0], ["O", "6i", 0.1683, 0.8317, 0.6697]], "relaxed_in": "r²SCAN+U (U = 1 eV on Cr)", "before_relaxation": {"source": "a calculated one from the Alexandria database", "space_group": "P-3m1", "cell": {"a": 5.837, "c": 7.22}, "sites": [["Ba", "1a", 0, 0, 0], ["Ba", "2d", "1/3", "2/3", 0.3071], ["Cr", "2d", "1/3", "2/3", 0.8444], ["Np", "1b", 0, 0, 0.5], ["O", "3e", 0.5, 0, 0], ["O", "6i", 0.1672, 0.8328, 0.6678]]}}, "values": {"formation_energy_eV_per_atom": -3.019, "energy_above_hull_meV_per_atom": 0, "band_gap_eV": 1.57, "gap_is_direct": true, "least_direct_gap_eV": 1.57, "density_g_per_cm3": 7.31, "volume_Å3_per_atom": 13.59, "magnetic_order": "antiferromagnetic", "kind_of_order_is_decided_in_this_method": true, "net_moment_μB_per_formula_unit": 0.0, "formation_energy_with_spin_orbit_eV_per_atom": -3.038, "band_gap_with_spin_orbit_eV": 1.32, "dimensions_of_bonding": 3, "is_polar": false, "nearest_neighbours_Å": {"Cr–O": 1.98, "Np–O": 2.07, "Ba–O": 2.76}, "neighbours": {"Ba1": "12 O (6 at 2.88 and 6 at 2.89 Å) [BaO₁₂ cuboctahedron]", "Ba2": "12 O (3 at 2.76, 6 at 2.88 and 3 at 3.04 Å) [BaO₁₂ cuboctahedron]", "Cr": "6 O (3 at 1.98 and 3 at 2.08 Å) [CrO₆ octahedron, angles 87 to 93°]", "Np": "6 O at 2.07 Å [NpO₆ octahedron]", "O1": "2 Cr at 1.98 Å (180° apart) and 4 Ba (2 at 2.76 and 2 at 2.88 Å)", "O2": "1 Np at 2.07 Å, 1 Cr at 2.08 Å and 4 Ba (2 at 2.88, 1 at 2.89 and 1 at 3.04 Å)"}, "shortest_distances_of_other_pairs_Å": {"Ba–Cr": 3.29, "Ba–Np": 3.56, "Cr–Cr": 3.97, "Ba–Ba": 3.98}, "lowest_mixture_of_other_formulas": [{"formula": "Ba2NpO5", "space_group": "C2/c", "share_of_atoms": 0.533, "formation_energy_eV_per_atom": -3.346, "structure_is_from": "Alexandria"}, {"formula": "BaCr2O4", "space_group": "Pmmn", "share_of_atoms": 0.467, "formation_energy_eV_per_atom": -2.611, "structure_is_from": "the Materials Project"}], "energy_above_that_mixture_meV_per_atom": -16}, "notes_on_the_results": {"notes": ["Through its 12 O, Ba1 shares faces with 6 Ba, 6 Cr and 2 Np, and corners with 12 Ba. Through its 12 O, Ba2 shares faces with 6 Ba, 5 Cr and 3 Np, and corners with 12 Ba. Through its 6 O, Cr shares faces with 8 Ba, and corners with 3 Cr (Cr–O–Cr 180°) and 3 Np. Through its 6 O, Np shares faces with 8 Ba, and corners with 6 Cr.", "Occupations of the d shells' natural orbitals, out of 1 for each spin, with U = 1 eV on Cr: Cr, majority 0.98 × 3, 0.30 × 2 and minority 0.22 × 2, 0.12 × 2, 0.11."]}, "run_times": {"relaxation_and_ground_state": ["The learned potential PET-OMat, first guess at the structure, which DFT may not use (15 atoms): 11 s on 4 vCPUs (AMD EPYC).", "r²SCAN+U single point, 12 runs: from 16 s (15 atoms, 36 k-points, light settings) to 77 s (30 atoms, 24 k-points, spin-polarised, light settings) on 4 vCPUs (Intel Xeon), summing to 8.8 min.", "r²SCAN+U single point, 16 runs (spin-polarised): from 12 s (15 atoms, 36 k-points, light settings) to 66 s (15 atoms, 288 k-points) on 16 vCPUs, summing to 8.3 min.", "r²SCAN+U relaxation, 3 runs (spin-polarised): from 50 s (15 atoms, 4×4×4 k-mesh, 7 steps) to 82 s (30 atoms, 36 k-points, 6 steps) on 16 vCPUs (Intel Xeon), summing to 3.4 min.", "r²SCAN+U single point with band energies, 3 runs (30 atoms, spin-polarised): from 26 s (36 k-points, bands at 6 k-points) to 91 s (144 k-points, bands at 33 k-points) on 16 vCPUs (Intel Xeon), summing to 2.6 min.", "r²SCAN+U+SOC single point with band energies, 2 runs (30 atoms, 36 k-points): 4.8 min (bands at 6 k-points) and 27 min (with a search for the band edges over many further k-points) on 16 vCPUs (Intel Xeon).", "Together these used 13 vCPU-hours."]}}